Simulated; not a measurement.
{"formula": "CoCr3P6Te2O24", "space_group": "P1", "property": "band gap and magnetic moments under pressure", "method": {"name": "r²SCAN+U (U = 2.3 eV on Co and 1 eV on Cr), from cells of slightly less and more volume with the shape and atoms relaxed, at 0 K", "program": "dft", "known_error": "In our tests of r²SCAN on nine mostly stiff crystals without moments, the gap's dE/d ln V was on average 1.0 eV from the measured one and its dE/dP 7 meV per GPa, though a soft crystal's error per GPa can be many times that, and those tests say nothing of a magnet's slopes."}, "notes": ["The slopes leave out spin–orbit coupling, which can change them.", "The remaining notes are on the crystal's structure and ground state.", "In our tests on oxides, the gap in r²SCAN with a U missed measured ones by 0.5 eV on average, and was about as often too wide as too narrow.", "With spin–orbit coupling a gap in r²SCAN+U is usually too narrow, so it needn't be nearer the real one than the gap without.", "r²SCAN+U can choose the wrong magnetic order, or give one to a crystal that really has none.", "With a U, an order of the d orbitals can distort a crystal far more than it really does."], "caution": "Some of these results are doubtful; see the notes after them.", "structure": {"cell": {"a": 8.464, "b": 8.479, "c": 8.695, "alpha": 61.33, "beta": 61.93, "gamma": 60.19}, "sites": [["Co", "1a", 0, 0, 0], ["Cr", "1a", 0.1919, 0.1864, 0.4449], ["Cr", "1a", 0.4892, 0.4775, 0.5472], ["Cr", "1a", 0.7025, 0.684, 0.925], ["P", "1a", 0.0899, 0.7787, 0.7599], ["P", "1a", 0.2989, 0.5774, 0.2546], ["P", "1a", 0.396, 0.0725, 0.7446], ["P", "1a", 0.5767, 0.8731, 0.2458], ["P", "1a", 0.8008, 0.378, 0.7434], ["P", "1a", 0.8624, 0.2955, 0.2571], ["Te", "1a", 0.334, 0.3422, 0.9671], ["Te", "1a", 0.8612, 0.8516, 0.4308], ["O", "1a", 0.0168, 0.288, 0.3045], ["O", "1a", 0.0397, 0.7835, 0.948], ["O", "1a", 0.0883, 0.7421, 0.2496], ["O", "1a", 0.1303, 0.9487, 0.5977], ["O", "1a", 0.2431, 0.0237, 0.9192], ["O", "1a", 0.2857, 0.4049, 0.2496], ["O", "1a", 0.2912, 0.595, 0.7499], ["O", "1a", 0.2996, 0.5555, 0.4375], ["O", "1a", 0.3754, 0.1152, 0.5637], ["O", "1a", 0.3918, 0.265, 0.7474], ["O", "1a", 0.3946, 0.0538, 0.25], ["O", "1a", 0.4502, 0.6422, 0.0865], ["O", "1a", 0.556, 0.7015, 0.414], ["O", "1a", 0.5974, 0.9283, 0.7448], ["O", "1a", 0.6525, 0.3693, 0.6941], ["O", "1a", 0.6533, 0.8427, 0.064], ["O", "1a", 0.6686, 0.3158, 0.4015], ["O", "1a", 0.7316, 0.9222, 0.2598], ["O", "1a", 0.7341, 0.5829, 0.746], ["O", "1a", 0.7989, 0.2322, 0.9331], ["O", "1a", 0.8569, 0.4368, 0.0678], ["O", "1a", 0.9282, 0.0804, 0.2539], ["O", "1a", 0.9494, 0.7272, 0.7448], ["O", "1a", 0.9966, 0.3432, 0.5976]], "relaxed_in": "r²SCAN+U (U = 2.3 eV on Co and 1 eV on Cr)", "starting_structure": "a calculated one from the Materials Project"}, "values": {"gap_slope_with_pressure_meV_per_GPa": null, "gap_slope_with_log_volume_eV": null, "least_direct_gap_slope_with_log_volume_eV": null, "log_moment_slope_with_log_volume": 0.07, "hydrostatic_bulk_modulus_GPa": 56.8}, "ground_state": {"method": "r²SCAN+U", "program": "dft", "energy_above_hull_meV_per_atom": 91, "band_gap_eV": 1.32, "band_gap_with_spin_orbit_eV": 1.2, "magnetic_order": "ferrimagnetic", "kind_of_order_is_decided_in_this_method": false}, "notes_on_the_results": {"notes": ["With 2% less and more volume (steps of 0.02 in ln V), and the shape and atoms relaxed, in the same magnetic order, the pressure changes by +1.19 and −1.08 GPa, which is a bulk modulus of 56.8 GPa. Each 1% of volume changes a by 0.42%, b by 0.34% and c by 0.33%, and the angles too.", "The r²SCAN+U gap changes by −79 meV when squeezed and by +54 meV when stretched. Those make no single slope. The squeezed side alone gives a dE/d ln V of 3.94 eV and the stretched side 2.71, and neither counts as a result.", "The least direct gap changes by −78 meV when squeezed and by −31 meV when stretched. Those make no single slope. The squeezed side alone gives a dE/d ln V of 3.89 eV and the stretched side −1.57, and neither counts as a result.", "The integral of the spin density's size, which is 0.37 μB per atom, changes by −0.15% when squeezed and by +0.13% when stretched, so d ln m/d ln V is 0.07. The net moment doesn't change.", "The remaining notes are on the crystal's structure and ground state.", "The crystal's relaxation moved far from the starting structure.", "The crystal's relaxation began in space group R3 with 36 atoms in the primitive cell, and didn't keep that symmetry.", "The magnetic order is undecided, since the lowest states are too close to rank with confidence.", "The ground state's band edges weren't searched for again with spin–orbit coupling, so its gap with that may be too wide."]}, "run_times": {"this_property": ["r²SCAN+U relaxation in a fixed cell, 11 runs (36 atoms, 108 k-points, spin-polarised): from 92 s (1 step) to 9.7 min (9 steps) on 16 vCPUs (AMD EPYC), summing to 79 min.", "r²SCAN+U single point with band energies, 3 runs (36 atoms, 108 k-points, bands at 50 k-points, spin-polarised): 92 s to 2.0 min each on 16 vCPUs (AMD EPYC), summing to 5.4 min.", "Together these used 23 vCPU-hours."]}}